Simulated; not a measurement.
{"formula": "La2ScTiS6", "space_group": "P2_1/c", "property": "band gap and magnetic moments under pressure", "method": {"name": "r²SCAN, from cells of slightly less and more volume with the shape and atoms relaxed, at 0 K", "program": "dft", "known_error": "In our tests of r²SCAN on nine mostly stiff crystals without moments, the gap's dE/d ln V was on average 1.0 eV from the measured one and its dE/dP 7 meV per GPa, though a soft crystal's error per GPa can be many times that, and those tests say nothing of a magnet's slopes."}, "notes": ["The remaining notes are on the crystal's structure and ground state.", "r²SCAN can choose the wrong magnetic order, or give one to a crystal that really has none."], "caution": "The crystal's structure or ground state is in some doubt; see the notes after the results.", "values": {"gap_slope_with_pressure_meV_per_GPa": -18.7, "gap_slope_with_log_volume_eV": 1.49, "least_direct_gap_slope_with_log_volume_eV": 1.45, "log_moment_slope_with_log_volume": 0.49, "hydrostatic_bulk_modulus_GPa": 79.6}, "structure": {"cell": {"a": 6.5, "b": 7.187, "c": 11.424, "beta": 123.85}, "sites": [["La", "4e", 0.2871, 0.0949, 0.7505], ["Sc", "2a", 0, 0, 0], ["Ti", "2d", 0.5, 0, 0.5], ["S", "4e", 0.1439, 0.0267, 0.2559], ["S", "4e", 0.2388, 0.6881, 0.0541], ["S", "4e", 0.3749, 0.1925, 0.0544]], "relaxed_in": "r²SCAN", "starting_structure": "a calculated one from the Alexandria database"}, "ground_state": {"method": "r²SCAN", "program": "dft", "energy_above_hull_meV_per_atom": 12, "band_gap_eV": 0.51, "magnetic_order": "antiferromagnetic", "kind_of_order_is_decided_in_this_method": false}, "notes_on_the_results": {"notes": ["With 2% less and more volume (steps of 0.02 in ln V), and the shape and atoms relaxed, in the same magnetic order, the pressure changes by +1.65 and −1.53 GPa, which is a bulk modulus of 79.6 GPa. Each 1% of volume changes a by 0.51%, b by 0.20% and c by 0.37%, and the angles too.", "The r²SCAN gap changes by −30 meV when squeezed and by +29 meV when stretched, so dE/d ln V is 1.49 eV and dE/dP is −18.7 meV per GPa.", "The least direct gap changes by −29 meV when squeezed and by +29 meV when stretched, so its dE/d ln V is 1.45 eV and its dE/dP is −18.1 meV per GPa.", "The integral of the spin density's size, which is 0.11 μB per atom, changes by −0.99% when squeezed and by +0.97% when stretched, so d ln m/d ln V is 0.49.", "The remaining notes are on the crystal's structure and ground state.", "The magnetic order is undecided, since the lowest states are too close to rank with confidence.", "The gap depends on the order: in r²SCAN and on the same k-points, another state, with a net moment of 1.0 μB per formula unit, has a gap that is 0.23 eV narrower.", "Without a U, the gap in r²SCAN of a compound with moments on an open d shell can be several times too narrow."]}, "run_times": {"this_property": ["r²SCAN relaxation in a fixed cell, 11 runs (40 atoms, 48 k-points, spin-polarised): from 2.0 min (2 steps) to 9.1 min (5 steps) on 16 vCPUs, summing to 46 min.", "r²SCAN single point with band energies, 3 runs (40 atoms, 48 k-points, bands at 55 k-points, spin-polarised): 2.0 to 3.9 min each on 16 vCPUs, summing to 9.4 min.", "Together these used 15 vCPU-hours."]}}